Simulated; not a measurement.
{"formula": "V6Cr5Rh", "space_group": "Immm", "property": "magnetic moments under pressure", "method": {"name": "r²SCAN, from cells of slightly less and more volume with the shape and atoms relaxed, at 0 K", "program": "dft", "known_error": "In our tests of r²SCAN on three strongly magnetic metals, the net moment's fall with pressure was within 12% of the measured one in two of them, but three times too small in YFe₂, and in 29 crystals whose d ln m/d ln V was 1 or more, another meta-GGA found no magnetic order in half, and typically differed by a factor of two in the rest."}, "notes": ["r²SCAN can give V, Cr or Mn moments that are too large, or that the real metal lacks, and may then make it far too soft. In one test, on ten metals in which a third or more of the atoms were of those elements and had at least 1 μB, three bulk moduli were 24 to 43% below the measured ones, and the rest within 18%.", "The remaining notes are on the crystal's structure and ground state.", "r²SCAN puts the magnetic metals Cr, Fe and Co too low in energy beside many of their compounds, so one that has been made can seem unstable, most of all where that element is among its competing phases.", "r²SCAN can give a metal moments that are too large, or that the real one lacks, and can choose the wrong order."], "structure": {"cell": {"a": 4.181, "b": 5.914, "c": 12.458}, "sites": [["V", "4g", 0, 0.2423, 0], ["V", "8l", 0, 0.2534, 0.3308], ["Cr", "2b", 0, 0.5, 0.5], ["Cr", "4i", 0, 0, 0.1665], ["Cr", "4j", 0.5, 0, 0.3338], ["Rh", "2c", 0.5, 0.5, 0]], "relaxed_in": "r²SCAN", "starting_structure": "a calculated one from the Alexandria database"}, "values": {"log_moment_slope_with_log_volume": 4.64, "hydrostatic_bulk_modulus_GPa": 145}, "ground_state": {"method": "r²SCAN", "program": "dft", "energy_above_hull_meV_per_atom": 29, "magnetic_order": "ferrimagnetic"}, "notes_on_the_results": {"notes": ["With 2% less and more volume (steps of 0.02 in ln V), and the shape and atoms relaxed, in the same magnetic order, the pressure changes by +3.03 and −2.76 GPa, which is a bulk modulus of 145 GPa. Each 1% of volume changes a by 0.33%, b by 0.34% and c by 0.33%.", "The integral of the spin density's size, which is 1.33 μB per atom, changes by −9.63% when squeezed and by +8.91% when stretched, so d ln m/d ln V is 4.64. The net moment changes by +0.016 and +0.001 μB per formula unit."]}, "run_times": {"this_property": ["r²SCAN relaxation in a fixed cell, 8 runs (12 atoms, 560 k-points, spin-polarised): from 34 s to 83 s (both of those: 3 steps) on 16 vCPUs (Intel Xeon), summing to 7.9 min."]}}